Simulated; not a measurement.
{"formula": "Cr3Si", "space_group": "Pm-3n", "property": "relaxed structure and ground state", "method": {"name": "PBE", "program": "dft", "in_general": "The crystal is relaxed with density functional theory in a plane-wave PAW code, using PBE, a GGA functional, with spin. DFT starts from a learned potential's guess (PET-MAD or PET-OMat) where that lies near the starting structure, and from the starting structure too where the guess goes far. A few collinear magnetic orders are tried wherever a moment survives, and the relaxation keeps the starting symmetry unless such an order lowers it. All this is at 0 K, for perfectly ordered crystals, without zero-point energy, spin–orbit coupling, a Hubbard U or long-range dispersion forces."}, "structure": {"cell": {"a": 4.513}, "sites": [["Cr", "6c", 0.25, 0, 0.5], ["Si", "2a", 0, 0, 0]], "relaxed_in": "PBE", "starting_structure": "a measured one from the Crystallography Open Database", "before_relaxation": {"space_group": "Pm-3n", "cell": {"a": 4.555}, "sites": [["Cr", "6c", 0.25, 0, 0.5], ["Si", "2a", 0, 0, 0]]}}, "values": {"volume_Å3_per_atom": 11.49, "density_g_per_cm3": 6.65, "formation_energy_eV_per_atom": -0.339, "band_gap_eV": 0.0, "magnetic_order": "none"}, "measured": ["Measured at an unlisted temperature: a = 4.555 Å (Arkiv foer Kemi, Mineralogi och Geologi, A 11, 1, 1933; COD 1010032). Cells that old were often given in kX units, and so may be 0.2% too short. The relaxed volume is 2.7% smaller."], "notes_on_the_results": {"notes": ["Relaxed Cr₃Si: space group Pm-3n, 8 atoms in the primitive cell, 11.49 Å³ per atom, 6.65 g/cm³", "Neighbours: Cr has 10 Cr (2 at 2.26 and 8 at 2.76 Å) and 4 Si at 2.52 Å. Si has 12 Cr at 2.52 Å [icosahedron]. The shortest Si–Si distance is 3.91 Å.", "Formation energy: −0.339 eV per atom, from antiferromagnetic bcc Cr (space group Im-3m) and Si (space group Fd-3m).", "Magnetism: no moments. No lower state came from starting with parallel or opposed spins.", "Band gap (PBE): none, so it is a metal. The density of states at the Fermi level, averaged over about 0.1 eV, is 0.69 per eV per atom."]}, "run_times": {"this_calculation": ["PBE single point, 18 runs: from 1 s (8 atoms, 432 k-points, light settings) to 2.4 min (16 atoms, 250 k-points, spin-polarised, light settings) on 4 vCPUs, summing to 11 min.", "PBE single point (16 atoms, 6×6×6 k-mesh, spin-polarised, light settings): 23 s on 16 vCPUs (Intel Xeon).", "PBE relaxation (8 atoms, 500 k-points, 4 steps): 10 s on 4 vCPUs (Intel Xeon).", "PBE single point with band energies, 2 runs (8 atoms, 500 k-points, bands at 118 k-points): 6 to 11 s each on 4 vCPUs.", "Together these used 50 vCPU-minutes."]}}